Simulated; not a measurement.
{"subject": "Segregation of Cl in place of Si to the Σ11 (113)[1-10] symmetric tilt boundary of NiSi2 (fluorite)", "series": ["Guests in place of Si at the Σ11 (113)[1-10] symmetric tilt boundary of NiSi2 (fluorite), in which the guest changes", "Cl in place of Si at the grain boundaries of NiSi2 (fluorite), in which the boundary changes"], "method": "Plane-wave PAW r²SCAN, at a cutoff of 480 eV, with no spin–orbit coupling, zero-point energy or entropy. The periodic cell has 126 sites and one guest for every 0.72 nm² of the boundary, 8.5 Å from its images. Its size is fixed, and its second boundary, whose atoms are held, is 11.7 Å away. The learned potential PET-MAD proposed forms at the boundary from 41 starts. r²SCAN relaxed 5 of those forms, mostly the likeliest to be lowest. The perfect crystal, in a cell of 96 sites, was searched likewise. Throughout, the perfect crystal included, the guest replaces one Si atom. It may prefer another sort of site, which isn't compared here. A guest beside a vacancy wasn't tried, and a large one may lie lower there. Relaxations ran to 0.015 eV/Å, looser than the program's default, on 5 k-points with a Gaussian smearing of 0.25 eV. Each energy is a single point on 35 k-points, at a smearing of 0.15 eV, with a search for lower electronic states, extrapolated to no smearing. In those the program solves a few k-points and interpolates to the rest, which isn't its default, and the search's trials take a coarser mesh. The other cells' meshes are about as dense. The other methods are such single points on r²SCAN's lowest structures, scaled to their own volume of NiSi2: PBEsol (390 eV, lengths × 1.0007) and RPBE (390 eV, lengths × 1.0174). Neighbours are an element's atoms up to 1.25 times as far as its nearest. A segregation energy is a form's energy less that of the guest's lowest form in the perfect crystal, so a negative one means that the boundary binds it. Whether the guest would dissolve or precipitate isn't tested.", "known_errors": "In our tests on 6 cases in conducting compounds, twice the area moved the lowest segregation energy by 0.03 eV on average (3% of the mean size, and at most 0.05 eV), and the change in the work of separation by 0.02 eV on average (2% of the mean size, and at most 0.03 eV). Harder searches on other potentials found a form over 0.05 eV lower, in the bulk or at the boundary, in 1 of 20 random cases, and on the faces in 1 of 20. The wider cells were of NiAl, RuAl and TiN, the searches were in those, ZrN and TaN, and neither had a silicide or an antisite. ", "lab_check": "Too few measurements could be compared to pass or fail our segregation energies in conducting compounds. Against the only one, a loosely measured free energy in NiAl, r²SCAN bound the guest too strongly, by 438% of the measured size.", "clean_boundary": {"method": "r²SCAN", "crystal": "fluorite", "sigma": 11, "disorientation_deg": 50.48, "energy_J_m2": 0.734, "excess_volume_A": 0.31, "work_of_separation_J_m2": 2.15, "roomiest_hole_radius_A": 2.31, "roomiest_hole_radius_in_the_bulk_A": 2.33, "repeat_in_coincidence_cells": 1, "found_by": "A search of 2,707 trials on interatomic potentials, ranked by the learned PET-MAD, varied the grains' slide, the boundary's number of atoms and its repeat, at the crystal's composition. r²SCAN relaxed the lowest candidates, and this is the lowest of those that ended soundly, or the simplest that ties with it."}, "in_the_perfect_crystal": [{"form": "in place of Si", "r²SCAN": {"site_without_the_guest": {"neighbours": "4 Ni at a mean 2.33 Å and 6 Si at a mean 2.69 Å", "Voronoi_volume_A3": 14.0}, "guest_off_that_site_A": 0.71, "guest_to_neighbours_A": {"Ni": [2.32, 2.32, 2.32], "Si": [2.54, 2.54, 2.54, 3.15, 3.15, 3.15]}, "guest_Voronoi_volume_A3": 15.5, "largest_move_of_the_host_A": 0.18, "guest_Bader_charge_e": -0.62}}], "at_the_boundary": [{"form": "in place of Si, on the plane (the roomiest site)", "such_places_per_nm2": 4.16, "r²SCAN": {"site_without_the_guest": {"neighbours": "3 Ni at a mean 2.36 Å and 4 Si at a mean 2.48 Å", "Voronoi_volume_A3": 15.3}, "guest_off_that_site_A": 0.62, "guest_to_neighbours_A": {"Si": [2.14], "Ni": [2.3, 2.3]}, "guest_Voronoi_volume_A3": 16.9, "largest_move_of_the_host_A": 0.35, "guest_Bader_charge_e": -0.75, "segregation_energy_eV": -1.93}}, {"form": "in place of Si, on the plane", "such_places_per_nm2": 4.16, "r²SCAN": {"site_without_the_guest": {"neighbours": "3 Ni at a mean 2.38 Å and 4 Si at a mean 2.54 Å", "Voronoi_volume_A3": 14.8}, "guest_off_that_site_A": 1.3, "guest_to_neighbours_A": {"Ni": [2.38, 2.42], "Si": [2.45, 2.8]}, "guest_Voronoi_volume_A3": 19.1, "largest_move_of_the_host_A": 1.43, "guest_Bader_charge_e": -0.58, "segregation_energy_eV": -1.56}}, {"form": "in place of Si, 1.4 Å from the plane", "such_places_per_nm2": 8.31, "r²SCAN": {"site_without_the_guest": {"neighbours": "4 Ni at a mean 2.37 Å and 6 Si at a mean 2.77 Å", "Voronoi_volume_A3": 14.8}, "guest_off_that_site_A": 0.64, "guest_to_neighbours_A": {"Ni": [2.18, 2.34, 2.55], "Si": [2.73, 2.87, 2.92, 2.94, 3.16, 3.26, 3.38, 3.39]}, "guest_Voronoi_volume_A3": 17.4, "largest_move_of_the_host_A": 0.9, "guest_Bader_charge_e": -0.56, "segregation_energy_eV": -0.85}}, {"form": "in place of Si, 0.9 Å from the plane (the tightest site)", "such_places_per_nm2": 8.31, "r²SCAN": {"site_without_the_guest": {"neighbours": "4 Ni at a mean 2.35 Å and 6 Si at a mean 2.70 Å", "Voronoi_volume_A3": 14.1}, "guest_off_that_site_A": 1.33, "guest_to_neighbours_A": {"Si": [2.21], "Ni": [2.24, 2.37]}, "guest_Voronoi_volume_A3": 18.9, "largest_move_of_the_host_A": 1.16, "guest_Bader_charge_e": -0.71, "segregation_energy_eV": -0.81}}, {"form": "in place of Si, 2.8 Å from the plane", "such_places_per_nm2": 8.31, "r²SCAN": {"site_without_the_guest": {"neighbours": "4 Ni at a mean 2.32 Å and 5 Si at a mean 2.70 Å", "Voronoi_volume_A3": 14.5}, "guest_off_that_site_A": 0.63, "guest_to_neighbours_A": {"Ni": [2.19, 2.22, 2.41], "Si": [2.6, 2.65, 3.05, 3.11, 3.11, 3.2, 3.24]}, "guest_Voronoi_volume_A3": 16.1, "largest_move_of_the_host_A": 0.2, "guest_Bader_charge_e": -0.58, "segregation_energy_eV": -0.79}}], "lowest_form": {"segregation_energy_eV": {"r²SCAN": -1.93, "PBEsol": -1.69, "RPBE": -1.66}, "agreement": "The methods agree on the sign. In r²SCAN, PBEsol and RPBE the boundary binds the guest. They span 0.27 eV, or 14% of the largest."}, "cohesion": {"method": "The cell is parted at the weakest cut that was found for the clean boundary (others may be as weak) by 13 Å of vacuum, with a dipole correction, and relaxed. The change in the work of separation is the guest's energy on the faces less that in its lowest form at the boundary (Rice and Wang's measure), so a positive one strengthens it and a negative one embrittles it. This is ideal brittle parting, with no plasticity, and it matters only as far as the guest gathers there. r²SCAN relaxed 3 of the potential's forms on the faces.", "lab_check": "Too few measurements could be compared to pass or fail our changes to cohesion in conducting compounds. r²SCAN had the right sign for 0 of 2 guests that mechanical tests find to strengthen NiAl's boundaries, or for 2 of 2 with the guest left where the cut finds it. No other compound was checked.", "with_the_guest_in_its_lowest_form_on_or_just_under_either_face": {"form": "1.5 Å beyond the outermost plane of a face that ends in Ni and Si, with one Si site left empty 4.0 Å away", "r²SCAN": {"site_without_the_guest": {"neighbours": "2 Ni at a mean 2.37 Å and 3 Si at a mean 2.57 Å"}, "guest_off_that_site_A": 3.96, "guest_to_neighbours_A": {"Ni": [2.19], "Si": [2.34]}, "largest_move_of_the_host_A": 0.33, "guest_Bader_charge_e": -0.62, "change_in_work_function_eV": 0.01, "segregation_energy_eV": -3.94}, "change_in_work_of_separation_eV_per_guest": {"r²SCAN": -2.02, "PBEsol": -1.81, "RPBE": -2.04}, "at_this_coverage": {"r²SCAN": {"J_m2": -0.45, "percent_of_the_clean_work": -20.9}}, "agreement": "The methods agree on the sign. In r²SCAN, PBEsol and RPBE it lowers the work of separation of the boundary. They span 0.23 eV, or 11% of the largest."}, "with_the_guest_left_where_that_cut_finds_it": "the same form"}, "structure": {"about": "The lowest form at the boundary, relaxed in r²SCAN, in Å, from the guest outwards. The boundary is normal to z.", "cell": [[5.713, -6.316, 0.0], [5.713, 6.316, 0.0], [0.0, 0.0, 23.364]], "atoms": "Cl 0.00 0.00 0.00; Si 1.62 -1.40 0.00; Ni -1.14 -0.67 -1.88; Ni -1.14 -0.68 1.88; Si -2.62 -1.27 -0.02; Si -1.15 1.70 -2.10; Si -1.15 1.70 2.10; Ni -1.08 2.97 0.00; Si 0.75 -0.15 -3.10; Si 0.75 -0.15 3.10; Si 3.29 0.37 0.00; Ni 2.62 -0.69 -1.96; Ni 2.62 -0.69 1.96; Si -1.04 -2.98 -1.31; Si -1.05 -2.98 1.32; Si 0.85 3.35 -1.31; Si 0.85 3.34 1.32; Ni 0.91 -3.59 0.00; Si 2.68 1.64 -2.09; Si 2.67 1.64 2.10; Ni 2.77 2.71 0.00; Ni 0.77 2.20 -3.35; Ni 0.77 2.20 3.36; Si -3.03 -0.12 -3.00; Si -3.03 -0.12 3.01; Si 2.81 -2.99 -1.40; Si 2.80 -2.99 1.41; Si -4.36 0.36 0.01; Si -1.11 -1.84 -3.82; Si -1.11 -1.84 3.82; Si 2.66 -1.84 -3.89; Si 2.66 -1.84 3.89; Ni -3.07 2.22 -3.40; Ni -3.07 2.21 3.40; Si 0.79 -4.67 -2.11; Si 0.79 -4.67 2.11; Si -0.58 5.22 0.00; Ni -4.97 -0.69 -1.93; Ni 0.76 -1.31 -5.16; Ni 0.75 -1.31 5.16; Ni -4.97 -0.69 1.94; Ni -1.14 -4.12 -3.34; Ni -1.14 -4.12 3.35; Si -1.14 2.75 -4.56; Si -1.14 2.75 4.57; Si 4.57 -0.16 -3.05; Si 4.56 -0.16 3.06; Si 0.78 1.00 -5.36; Si 0.78 1.00 5.37; Si 0.75 -3.56 -4.59; Si 0.75 -3.56 4.60; Si 0.77 4.47 -3.86; Si 0.77 4.46 3.87; Si 2.68 2.75 -4.56; Si 2.67 2.75 4.57; Ni -3.01 -1.30 -5.09; Ni -3.02 -1.30 5.09; Si -3.03 1.00 -5.36; Si -3.03 1.00 5.37; Si -1.14 -0.74 -6.33; Si -1.15 -0.74 6.34; Ni -1.13 1.57 -6.54; Ni -1.13 1.57 6.54; Si 2.67 -0.74 -6.33; Si 2.67 -0.74 6.34; Si 4.59 1.00 -5.35; Si 4.59 0.99 5.35; Ni 2.69 1.57 -6.53; Ni 2.69 1.57 6.54; Ni -1.14 5.00 -5.14; Ni -1.14 5.00 5.14; Si 0.76 -2.50 -7.12; Si 0.76 -2.50 7.12; Si -4.93 -0.74 -6.31; Si -4.94 -0.74 6.31; Si -3.03 -2.49 -7.08; Si -3.04 -2.49 7.09; Si 0.78 2.10 -7.82; Ni 0.77 -4.76 -6.55; Si 0.78 2.10 7.82; Ni 0.77 -4.76 6.56; Si -1.14 3.82 -7.11; Si -1.14 3.82 7.11; Ni -1.15 -1.95 -8.33; Ni -1.15 -1.95 8.34; Si -3.03 2.10 -7.82; Si -3.04 2.10 7.82; Si -1.10 0.41 -8.62; Si -1.10 0.40 8.62; Si -1.13 -4.22 -7.82; Ni 2.66 -1.94 -8.33; Si -1.13 -4.22 7.83; Ni 2.66 -1.94 8.34; Si 2.71 0.41 -8.62; Si 2.71 0.41 8.62; Ni 0.77 4.37 -8.31; Ni 0.77 4.37 8.32; Si 0.73 -1.41 -9.59; Si 0.73 -1.40 9.59; Ni 0.83 0.93 -9.74; Ni 0.83 0.93 9.74; Si -4.91 0.40 -8.62; Si -4.91 0.40 8.63; Si -3.07 -1.41 -9.59; Si -3.07 -1.41 9.59; Ni -2.98 0.93 -9.74; Ni -2.98 0.93 9.74; Ni 4.64 0.93 -9.74; Ni 4.64 0.93 9.74; Si -1.16 4.91 -9.59; Si -1.16 4.91 9.59; Si 0.64 3.20 -10.35; Si 0.64 3.20 10.35; Si -1.26 -3.12 -10.35; Si -1.26 -3.12 10.35; Si 2.54 -3.12 -10.35; Si 2.54 -3.12 10.35; Si 0.17 -0.08 -11.68; Si -1.71 1.42 -11.68; Si 2.10 1.42 -11.68; Ni 0.62 -2.53 -11.68; Si -3.64 -0.08 -11.68; Si 3.97 -0.08 -11.68; Ni -1.29 3.78 -11.68; Ni -3.19 -2.53 -11.68; Si 0.20 -4.90 -11.68"}, "run_times": ["relaxations with the learned potential PET-MAD, which propose the guest's sites, 3 runs (96 to 126 atoms): 53 to 327 s each on 16 vCPUs (AMD EPYC, Intel Xeon).", "r²SCAN relaxation, 19 runs (96 to 126 atoms): 52 to 890 s each on 8 vCPUs (AMD EPYC, Intel Xeon).", "r²SCAN single point, with a search for lower electronic states, in the DFT code, 2 runs (96 atoms): 336 to 416 s each on 8 vCPUs (AMD EPYC).", "PBEsol stresses of the perfect crystal, for its lattice, in the DFT code (3 atoms): 6 s on 16 vCPUs (AMD EPYC).", "PBEsol single point, with a search for lower electronic states, in the DFT code, 2 runs (96 atoms): 213 to 225 s each on 8 vCPUs (AMD EPYC, Intel Xeon).", "RPBE stresses of the perfect crystal, for its lattice, in the DFT code (3 atoms): 6 s on 16 vCPUs (AMD EPYC).", "RPBE single point, with a search for lower electronic states, in the DFT code, 2 runs (96 atoms): 188 to 258 s each on 8 vCPUs (AMD EPYC).", "r²SCAN single point, with a search for lower electronic states, in the DFT code, 2 runs (126 atoms): 40 to 53 s each on one H200.", "r²SCAN single point, with a search for lower electronic states, in the DFT code, 5 runs (126 atoms): 334 to 494 s each on 16 vCPUs (AMD EPYC, Intel Xeon).", "PBEsol single point, with a search for lower electronic states, in the DFT code (126 atoms): 240 s on 16 vCPUs (AMD EPYC).", "PBEsol single point, with a search for lower electronic states, in the DFT code, 3 runs (126 atoms): 15 to 26 s each on one H200.", "RPBE single point, with a search for lower electronic states, in the DFT code (126 atoms): 246 s on 16 vCPUs (AMD EPYC).", "RPBE single point, with a search for lower electronic states, in the DFT code, 3 runs (126 atoms): 16 to 22 s each on one H200.", "r²SCAN single point, with a search for lower electronic states, in the DFT code (126 atoms): 47 s on one H100."]}